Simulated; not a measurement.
{"formula": "Sr2Mg3Zn2", "space_group": "C2/m", "property": "optical response and colour of a metal", "method": {"name": "r²SCAN", "program": "dft", "known_error": "In our tests on 21 metals, its reflectance near 633 nm missed the measured one by 4 percentage points in the median, but by 19 to 28 in copper, TiN and AuAl₂, and in an earlier test by 38 in VN."}, "notes": ["The spectrum is that of independent particles, without local fields or spin–orbit coupling. The free electrons' damping isn't calculated, but taken as 0.1 eV. The transitions between bands are smeared by 0.1 eV, and their lifetimes, which would smooth peaks and dips, are left out.", "A reflectance is a flat surface's at normal incidence, and the colour is that of its mirror reflection in daylight. They and ε are means over polarisations. The film is free-standing and has that mean ε, and the sunlight is AM1.5G. The sphere is far smaller than the wavelength, and a value for a range is a mean over photon energy.", "The lowest plasmon is taken as the first energy at which ε₁ rises through zero with an ε₂ under 2, or under 5 if that zero is sharp. The strongest peak of energy loss can lie far higher. Over 8 eV ε₁ often grazes zero, so the plasmon can be many eV wide, and another zero could have counted. Its energy hasn't been tested against measurement."], "structure": {"cell": {"a": 11.678, "b": 4.596, "c": 8.053, "beta": 118.36}, "sites": [["Sr", "4i", 0.3634, 0, 0.2255], ["Mg", "2a", 0, 0, 0], ["Mg", "4i", 0.145, 0, 0.4315], ["Zn", "4i", 0.3596, 0, 0.7982]], "relaxed_in": "r²SCAN", "starting_structure": "a calculated one from the Alexandria database"}, "values": {"unscreened_plasma_energy_of_free_electrons_eV": 4.52, "least_unscreened_plasma_energy_over_polarisations_eV": 3.38, "polarisation_of_plasmon_and_onset": "in the direction in which the crystal conducts best", "lowest_plasmon_eV": 10.07, "interband_onset_eV": null, "reflectance_percent": {"450 nm": 65, "550 nm": 68, "633 nm": 71, "650 nm": 72}, "permittivity_at_633_nm": {"ε1": -13, "ε2": 11}, "interband_ε2": {"0.5 eV": 78, "0.75 eV": 49, "1 eV": 34, "1.25 eV": 24, "1.5 eV": 21, "2 eV": 10, "3 eV": 5.8, "5 eV": 2.2}, "plasmonic_quality_−ε1/ε2_at_633_nm": 1.2, "colour_CIELAB": {"L*": 86, "a*": 1, "b*": 3, "C*": 3}, "sunlight_absorbed_by_an_opaque_piece_percent": 28, "daylight_through_a_10_nm_film_percent": 37, "width_of_hyperbolic_range_eV": 0.0, "absorption_of_a_small_sphere_in_water_um2_per_um3": {"400 to 700 nm": 24, "700 to 1350 nm": 4.5}, "mean_interband_ε2_from_800_to_2500_nm": 38}, "ground_state": {"method": "r²SCAN", "program": "dft", "energy_above_hull_meV_per_atom": 17, "magnetic_order": "none"}, "notes_on_the_results": {"notes": ["The free electrons' plasma energy is 4.52 eV (5.3 along b, 4.7 at 59° from c and 3.4 at 31° from a). The plasmon is given for light polarised in the direction in which the crystal conducts best. With the transitions between bands, the lowest plasmon lies at 10.07 eV, where that polarisation's ε₁ rises through zero and ε₂, with the free electrons' part, is 0.33.", "For light polarised in the direction in which the crystal conducts best, the ε₂ of the transitions between bands is already over 1 at 0.3 eV, the lowest energy that is looked at, so no onset is given. A clear window, in which it stays under 1 just above the plasmon, is looked for only where the plasmon lies under 5 eV.", "At 633 nm, by axis, ε is −20 + 11i at 48° from c, −12 + 8.7i along b and −5.9 + 12i at 20° from a. Depending on the polarisation, the reflectance runs from 58 to 82%, a contrast of 24 points.", "Between 0.5 and 5 eV, a small sphere of it in water absorbs with its most prominent peak at 4.99 eV, where its cross-section for each volume is 192 μm² per μm³ and ε is −2.4 + 1.5i for the polarisation that absorbs most. The sphere's plasmon needs ε₁ near −3.5 and a small ε₂."]}, "run_times": {"this_property": ["r²SCAN single point with independent-particle optics (7 atoms, 360 k-points, 180-point k-mesh for the optics, 102 bands, k·p interpolation between the k-points): 94 s on 4 vCPUs (AMD EPYC)."]}}